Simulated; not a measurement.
{"series": "The ions of Ti(OH)X, in the gas", "what_changes": "the ligand X", "about": "These values are gathered from the members' own records, and the series may have further members that aren't given here. A pair of members is compared in the methods that have both. The methods disagree on it if two put it in opposite orders, each by more than any stated margin, and it's otherwise too close to tell if one is within that margin. Signs are counted likewise. A percentage is null where the mean size is within the margin. Agreement between methods doesn't show that they're right.", "quantities": [{"quantity": "the vertical ionisation energy, in eV", "methods_and_checks": ["Single points in PySCF, in a triple-zeta basis with diffuse functions (quadruple zeta for CCSD(T)), on ωB97X-D3(BJ) structures, with a shared spin–orbit shift and, unless the value is vertical, zero-point energy. A member may never have been made. The check that follows covers only the members that are marked as within it. On 24 measured vertical ionisation energies of transition metals' compounds (d⁰ and d¹⁰ halides and oxides, metallocenes and two carbonyls), ωB97M-V is off by a mean of 0.22 eV (2.3%), which passes the limit of 5% that was set beforehand, as do its trends."], "members": [{"member": "TiCp(OH) (X = Cp)", "ωB97M-V": 6.18, "PBE0-D3(BJ)": 6.18, "r²SCAN-D4": 6.21, "B2GP-PLYP-D3(BJ)": 6.15, "CCSD(T)": 6.24}, {"member": "TiF(OH) (X = F)", "ωB97M-V": 7.44, "PBE0-D3(BJ)": 7.51, "r²SCAN-D4": 7.48, "B2GP-PLYP-D3(BJ)": 7.47, "CCSD(T)": 7.49}, {"member": "TiCl(OH) (X = Cl)", "ωB97M-V": 7.67, "PBE0-D3(BJ)": 7.69, "r²SCAN-D4": 7.64, "B2GP-PLYP-D3(BJ)": 7.68, "CCSD(T)": 7.71}, {"member": "Ti(NMe2)(OH) (X = NMe2, dimethylamido)", "ωB97M-V": 6.27, "PBE0-D3(BJ)": 6.3, "r²SCAN-D4": 6.31, "B2GP-PLYP-D3(BJ)": 6.24, "CCSD(T)": 6.3}], "agreement": {"margin": 0.05, "all methods": {"on_each_member's_sign": {"agree": 4, "disagree": 0}, "on_each_pair's_order": {"agree": 6, "disagree": 0}}, "PBE0-D3(BJ) against ωB97M-V": {"on_each_member's_sign": {"agree": 4, "disagree": 0}, "on_each_pair's_order": {"agree": 6, "disagree": 0}, "mean_difference": 0.03, "mean_absolute_difference_as_percent_of_the_mean_size": 0.4, "mean_absolute_difference_in_changes_between_members_as_percent_of_their_mean_size": 3.9}, "r²SCAN-D4 against ωB97M-V": {"on_each_member's_sign": {"agree": 4, "disagree": 0}, "on_each_pair's_order": {"agree": 6, "disagree": 0}, "mean_difference": 0.02, "mean_absolute_difference_as_percent_of_the_mean_size": 0.5, "mean_absolute_difference_in_changes_between_members_as_percent_of_their_mean_size": 3.9}, "B2GP-PLYP-D3(BJ) against ωB97M-V": {"on_each_member's_sign": {"agree": 4, "disagree": 0}, "on_each_pair's_order": {"agree": 6, "disagree": 0}, "mean_difference": -0.005, "mean_absolute_difference_as_percent_of_the_mean_size": 0.4, "mean_absolute_difference_in_changes_between_members_as_percent_of_their_mean_size": 3.9}, "CCSD(T) against ωB97M-V": {"on_each_member's_sign": {"agree": 4, "disagree": 0}, "on_each_pair's_order": {"agree": 6, "disagree": 0}, "mean_difference": 0.045, "mean_absolute_difference_as_percent_of_the_mean_size": 0.7, "mean_absolute_difference_in_changes_between_members_as_percent_of_their_mean_size": 1.8}}}, {"quantity": "the adiabatic ionisation energy, in eV", "methods_and_checks": ["Single points in PySCF, in a triple-zeta basis with diffuse functions (quadruple zeta for CCSD(T)), on ωB97X-D3(BJ) structures, with a shared spin–orbit shift and, unless the value is vertical, zero-point energy. A member may never have been made. Each ion has the lowest form that any start reached. Other isomers weren't searched for, and may lie lower. The check that follows covers only the members that are marked as within it. On 23 measured adiabatic ionisation energies of transition metals' compounds (small oxides, carbonyls, Cp compounds and three monofluorides), ωB97M-V is off by a mean of 0.22 eV (2.9%), which passes the limit of 5% that was set beforehand, as do its trends."], "members": [{"member": "TiCp(OH) (X = Cp)", "ωB97M-V": 6.08, "PBE0-D3(BJ)": 6.06, "r²SCAN-D4": 6.1, "B2GP-PLYP-D3(BJ)": 6.06, "CCSD(T)": 6.11}, {"member": "TiF(OH) (X = F)", "ωB97M-V": 7.25, "PBE0-D3(BJ)": 7.3, "r²SCAN-D4": 7.3, "B2GP-PLYP-D3(BJ)": 7.3, "CCSD(T)": 7.31}, {"member": "TiCl(OH) (X = Cl)", "ωB97M-V": 7.42, "PBE0-D3(BJ)": 7.41, "r²SCAN-D4": 7.35, "B2GP-PLYP-D3(BJ)": 7.44, "CCSD(T)": 7.47}, {"member": "Ti(NMe2)(OH) (X = NMe2, dimethylamido)", "ωB97M-V": 6.12, "PBE0-D3(BJ)": 6.14, "r²SCAN-D4": 6.14, "B2GP-PLYP-D3(BJ)": 6.09, "CCSD(T)": 6.14}], "agreement": {"margin": 0.05, "all methods": {"on_each_member's_sign": {"agree": 4, "disagree": 0}, "on_each_pair's_order": {"agree": 4, "disagree": 0, "too_close_to_tell": 2}}, "PBE0-D3(BJ) against ωB97M-V": {"on_each_member's_sign": {"agree": 4, "disagree": 0}, "on_each_pair's_order": {"agree": 5, "disagree": 0, "too_close_to_tell": 1}, "mean_difference": 0.01, "mean_absolute_difference_as_percent_of_the_mean_size": 0.4, "mean_absolute_difference_in_changes_between_members_as_percent_of_their_mean_size": 4.7}, "r²SCAN-D4 against ωB97M-V": {"on_each_member's_sign": {"agree": 4, "disagree": 0}, "on_each_pair's_order": {"agree": 4, "disagree": 0, "too_close_to_tell": 2}, "mean_difference": 0.005, "mean_absolute_difference_as_percent_of_the_mean_size": 0.6, "mean_absolute_difference_in_changes_between_members_as_percent_of_their_mean_size": 7.0}, "B2GP-PLYP-D3(BJ) against ωB97M-V": {"on_each_member's_sign": {"agree": 4, "disagree": 0}, "on_each_pair's_order": {"agree": 5, "disagree": 0, "too_close_to_tell": 1}, "mean_difference": 0.005, "mean_absolute_difference_as_percent_of_the_mean_size": 0.4, "mean_absolute_difference_in_changes_between_members_as_percent_of_their_mean_size": 5.4}, "CCSD(T) against ωB97M-V": {"on_each_member's_sign": {"agree": 4, "disagree": 0}, "on_each_pair's_order": {"agree": 5, "disagree": 0, "too_close_to_tell": 1}, "mean_difference": 0.04, "mean_absolute_difference_as_percent_of_the_mean_size": 0.6, "mean_absolute_difference_in_changes_between_members_as_percent_of_their_mean_size": 2.7}}}, {"quantity": "the adiabatic electron affinity, in eV", "methods_and_checks": ["Single points in PySCF, in a triple-zeta basis with diffuse functions (quadruple zeta for CCSD(T)), on ωB97X-D3(BJ) structures, with a shared spin–orbit shift and, unless the value is vertical, zero-point energy. A member may never have been made. Each ion has the lowest form that any start reached. Other isomers weren't searched for, and may lie lower. The check that follows covers only the members that are marked as within it. On 36 measured adiabatic electron affinities of transition metals' compounds (mostly oxides and carbonyls, with only two halides), ωB97M-V is off by a mean of 0.20 eV (9.8%), which passes the limit of 12% that was set beforehand, as do its trends."], "members": [{"member": "TiCp(OH) (X = Cp)", "note": "The lowest form found of TiCp(OH)⁻ doesn't hold its electron in ωB97M-V."}, {"member": "TiF(OH) (X = F)", "note": "In the reference determinant of B2GP-PLYP-D3(BJ), TiF(OH)⁻ is a mixture of spins (⟨S²⟩ is 1.01, against 0.75 for a pure doublet), which makes B2GP-PLYP-D3(BJ) less sure.", "ωB97M-V": 0.77, "PBE0-D3(BJ)": 0.56, "r²SCAN-D4": 0.53, "B2GP-PLYP-D3(BJ)": 0.63, "CCSD(T)": 0.79}, {"member": "TiCl(OH) (X = Cl)", "note": "In the reference determinant of B2GP-PLYP-D3(BJ), TiCl(OH)⁻ is a mixture of spins (⟨S²⟩ is 1.08, against 0.75 for a pure doublet), which makes B2GP-PLYP-D3(BJ) less sure.", "ωB97M-V": 0.92, "PBE0-D3(BJ)": 0.67, "r²SCAN-D4": 0.69, "B2GP-PLYP-D3(BJ)": 0.7, "CCSD(T)": 0.9}, {"member": "Ti(NMe2)(OH) (X = NMe2, dimethylamido)", "note": "In the reference determinant of CCSD(T), Ti(NMe2)(OH)⁻ is a mixture of spins (⟨S²⟩ is 1.08, against 0.75 for a pure doublet), which makes CCSD(T) and B2GP-PLYP-D3(BJ) less sure.", "ωB97M-V": 0.43, "PBE0-D3(BJ)": 0.28, "r²SCAN-D4": 0.23, "B2GP-PLYP-D3(BJ)": 0.24, "CCSD(T)": 0.48}], "agreement": {"margin": 0.05, "all methods": {"on_each_member's_sign": {"agree": 3, "disagree": 0}, "on_each_pair's_order": {"agree": 3, "disagree": 0}}, "PBE0-D3(BJ) against ωB97M-V": {"on_each_member's_sign": {"agree": 3, "disagree": 0}, "on_each_pair's_order": {"agree": 3, "disagree": 0}, "mean_difference": -0.203, "mean_absolute_difference_as_percent_of_the_mean_size": 28.8, "mean_absolute_difference_in_changes_between_members_as_percent_of_their_mean_size": 20.4}, "r²SCAN-D4 against ωB97M-V": {"on_each_member's_sign": {"agree": 3, "disagree": 0}, "on_each_pair's_order": {"agree": 3, "disagree": 0}, "mean_difference": -0.223, "mean_absolute_difference_as_percent_of_the_mean_size": 31.6, "mean_absolute_difference_in_changes_between_members_as_percent_of_their_mean_size": 8.2}, "B2GP-PLYP-D3(BJ) against ωB97M-V": {"on_each_member's_sign": {"agree": 3, "disagree": 0}, "on_each_pair's_order": {"agree": 3, "disagree": 0}, "mean_difference": -0.183, "mean_absolute_difference_as_percent_of_the_mean_size": 25.9, "mean_absolute_difference_in_changes_between_members_as_percent_of_their_mean_size": 16.3}, "CCSD(T) against ωB97M-V": {"on_each_member's_sign": {"agree": 3, "disagree": 0}, "on_each_pair's_order": {"agree": 3, "disagree": 0}, "mean_difference": 0.0167, "mean_absolute_difference_as_percent_of_the_mean_size": 4.2, "mean_absolute_difference_in_changes_between_members_as_percent_of_their_mean_size": 14.3}}}, {"quantity": "the peak of the total cross section for ionisation by electrons, in Å²", "methods_and_checks": ["The binary-encounter-Bethe (BEB) model, on PySCF's Hartree–Fock orbitals with its threshold moved to DFT's ionisation energy, or on G₀W₀'s levels from ωB97X-D3(BJ). Both have core potentials beyond Ne. On 1 measured peak cross section of a transition metal's compound, BEB on Hartree–Fock's levels is off by 0.30 Å² (2.0%), but that is too few to judge."], "members": [{"member": "TiCp(OH) (X = Cp)", "BEB on Hartree–Fock's levels": 16.3, "BEB on G₀W₀'s levels": 18.7}, {"member": "TiF(OH) (X = F)", "BEB on Hartree–Fock's levels": 6.23, "BEB on G₀W₀'s levels": 7.44}, {"member": "TiCl(OH) (X = Cl)", "BEB on Hartree–Fock's levels": 8.63, "BEB on G₀W₀'s levels": 9.81}, {"member": "Ti(NMe2)(OH) (X = NMe2, dimethylamido)", "BEB on Hartree–Fock's levels": 13.5, "BEB on G₀W₀'s levels": 15.6}], "agreement": {"BEB on G₀W₀'s levels against BEB on Hartree–Fock's levels": {"on_each_member's_sign": {"agree": 4, "disagree": 0}, "on_each_pair's_order": {"agree": 6, "disagree": 0}, "mean_difference": 1.72, "mean_absolute_difference_as_percent_of_the_mean_size": 15.4, "mean_absolute_difference_in_changes_between_members_as_percent_of_their_mean_size": 13.0}}}, {"quantity": "the mean static electronic polarisability, in Å³", "methods_and_checks": ["ωB97M-V without its VV10 term, in PySCF, with all electrons in x2c-TZVPPall and diffuse functions. The polarisability is the electronic part alone, from the dipole in small static fields. The check that follows covers only the members that are marked as within it. On 16 measured polarisabilities (of hydrides, halides, three metallocenes and OsO4), ωB97M-V is off by a mean of 0.31 Å³ (3.6%), which passes the limit of 6% that was set beforehand, as do its trends."], "members": [{"member": "TiCp(OH) (X = Cp)", "ωB97M-V": 13.7}, {"member": "TiF(OH) (X = F)", "ωB97M-V": 8.52}, {"member": "TiCl(OH) (X = Cl)", "ωB97M-V": 8.94}, {"member": "Ti(NMe2)(OH) (X = NMe2, dimethylamido)", "ωB97M-V": 14.1}]}]}